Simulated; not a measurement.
{"formula": "Li2SrI4", "space_group": "C2/m", "property": "electric field gradients and quadrupole couplings", "method": {"name": "r²SCAN+rVV10", "program": "dft", "known_error": "In our tests on 74 crystals, 83 quadrupole couplings of various elements lay typically 10% from the measured ones, and within 25% four times in five, though small ones can be far off."}, "notes": ["The gradients are for atoms at rest. Vzz is the tensor's principal value of largest size. A coupling is the size of eQVzz/h, for the isotope's tabulated quadrupole moment Q (Stone, IAEA, INDC(NDS)-0833, 2021). A site's number counts its element's sites in the structure's order.", "Spin–orbit coupling is left out, which can move the gradients at and beside I. In our tests it moved some heavy elements' by next to nothing, and Bi's in Bi₂Se₃ by over half.", "The remaining notes are on the crystal's structure and ground state.", "The gap of a halide in r²SCAN+rVV10 is typically 25 to 35% too narrow, by our tests.", "With spin–orbit coupling a gap in r²SCAN+rVV10 is usually too narrow, so it needn't be nearer the real one than the gap without."], "caution": "Some of these results are doubtful; see the notes after them.", "structure": {"cell": {"a": 14.911, "b": 4.768, "c": 7.691, "beta": 103.32}, "sites": [["Li", "4i", 0.3173, 0, 0.4064], ["Sr", "2a", 0, 0, 0], ["I", "4i", 0.1292, 0, 0.411], ["I", "4i", 0.3696, 0, 0.0907]], "relaxed_in": "r²SCAN+rVV10", "starting_structure": "a calculated one from the Alexandria database"}, "values": {"sites": {"Li": {"Vzz_1e21_V_per_m2": -0.037, "asymmetry": 0.94, "isotope": "7Li", "quadrupole_coupling_size_MHz": 0.036, "highest_NQR_line_MHz": 0.02}, "Sr": {"Vzz_1e21_V_per_m2": 1.92, "asymmetry": 0.49, "isotope": "87Sr", "quadrupole_coupling_size_MHz": 14.1, "highest_NQR_line_MHz": 2.31}, "I1": {"Vzz_1e21_V_per_m2": -7.74, "asymmetry": 0.21, "Vzz_axis": "at 80° to its shortest bond (to Li)", "isotope": "127I", "quadrupole_coupling_size_MHz": 129, "highest_NQR_line_MHz": 38.3}, "I2": {"Vzz_1e21_V_per_m2": -9.55, "asymmetry": 0.8, "Vzz_axis": "at 72° to its shortest bond (to Li)", "isotope": "127I", "quadrupole_coupling_size_MHz": 159, "highest_NQR_line_MHz": 43.4}}}, "ground_state": {"method": "r²SCAN+rVV10", "program": "dft", "energy_above_hull_meV_per_atom": 26, "magnetic_order": "none"}, "notes_on_the_results": {"notes": ["By Löwdin's projections, I1's p orbital along the axis of Vzz holds 1.89 electrons, and the two across it 1.85 each on average; I2's p orbital along the axis of Vzz holds 1.87 electrons, and the two across it 1.81 each on average. These counts move charge from anions to cations, so they compare only between sites with like neighbours, and to about 0.03 electron. In our tests an imbalance of under 0.2 electron followed the gradient poorly.", "Where the asymmetry is near 1, Vzz's sign and axis say little."]}, "run_times": {"this_property": ["r²SCAN+rVV10 single point with electric field gradients (7 atoms, 144 k-points): 37 s on 4 vCPUs (Intel Xeon).", "r²SCAN+rVV10 single point (7 atoms, 144 k-points): 47 s on 4 vCPUs (Intel Xeon).", "Together these used 5.6 vCPU-minutes."]}}